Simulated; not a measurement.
{"formula": "Ta4FeRh", "space_group": "P4/mcc", "property": "orbital make-up of the electronic states", "method": {"name": "r²SCAN, with Löwdin's projections of the states", "program": "our DFT code", "known_error": "In our tests on 61 crystals, our DFT code and VASP agreed within 0.05 eV on a centre and 1 point on a share nine times in ten, but another choice of orbitals often changes a share by 10 to 60% of itself, and typically moves a centre by 0.1 eV, or by 0.3 for an early metal's d and 0.7 for a metal's p."}, "notes": ["Our DFT code projects the states on free atoms' orbitals, made orthogonal by Löwdin's method, and our own script averages over energy, so counts and shares are approximate.", "A shell's centre is the mean energy of the middle 80% of its filled states, over all its element's atoms, and its marks are the means around their 10% and 90% points. Its count includes its share of the bonds, so a formally empty shell has one too.", "Energies are from the Fermi level, and states are counted down to −12 eV, or −17 for Ta 5d. A shell may have gaps between its marks, so its centre is a mean and needn't be a level. Weight in a distant band can pull a mark far out, and the centre too.", "Densities of states are of both spins, and are converged to about 5%, except beside narrow peaks and in dips. Those at the Fermi level are averaged over about 0.1 eV, so beside a steep edge they take in its tail.", "The rest of the states lies in shells that aren't named, such as most elements' outer s, or in no orbital, as between the atoms. Most metals' empty p shells aren't projected on, so their neighbours' counts and shares take in part of that weight.", "These states are calculated without spin–orbit coupling, which would split Ta 5d.", "The remaining notes are on the crystal's structure and ground state.", "r²SCAN puts the magnetic metals Cr, Fe and Co too low in energy beside many of their compounds, so one that has been made can seem unstable, most of all where that element is among its competing phases.", "r²SCAN can give a metal moments that are too large, or that the real one lacks, and can choose the wrong order."], "values": {"filled_shells": {"Ta 5d": {"electrons_per_atom": 4.0, "centre_eV": -2.17, "lower_mark_eV": -4.7, "upper_mark_eV": -0.4}, "Fe 3d": {"electrons_per_atom": 6.8, "centre_eV": -2.36, "lower_mark_eV": -3.9, "upper_mark_eV": -0.7}, "Rh 4d": {"electrons_per_atom": 8.2, "centre_eV": -3.54, "lower_mark_eV": -5.3, "upper_mark_eV": -1.2}}, "states_at_the_fermi_level_per_eV_per_atom": 0.67, "mean_states_per_eV_per_atom_in_ranges_from_the_fermi_level": {"−1.5 to 0 eV": 1.15, "−0.3 to 0 eV": 0.83, "0 to 0.3 eV": 0.7, "0 to 1.5 eV": 0.79}, "shares_at_the_fermi_level_percent": {"Ta 5d": 66, "Fe 3d": 14, "Rh 4d": 6, "the rest": 14}, "states_at_the_fermi_level_per_eV_per_atom_of_its_element": {"Ta 5d": 0.67, "Fe 3d": 0.55, "Rh 4d": 0.24}}, "structure": {"cell": {"a": 6.202, "c": 5.085}, "sites": [["Ta", "8m", 0.1525, 0.3336, 0], ["Fe", "2a", 0, 0, 0.25], ["Rh", "2c", 0.5, 0.5, 0.25]], "relaxed_in": "r²SCAN", "starting_structure": "a calculated one from the Alexandria database"}, "ground_state": {"method": "r²SCAN", "program": "our DFT code", "energy_above_hull_meV_per_atom": 108, "magnetic_order": "ferromagnetic"}, "notes_on_the_results": {"notes": ["Within 1.5 eV of the Fermi level the density of states, per eV and atom and averaged over about 0.1 eV, is highest (1.36) at −1.40 eV. Within 1.5 eV of the Fermi level it is lowest (0.67) at +1.15 eV."]}, "run_times": {"this_property": ["Our DFT code, r²SCAN single point with density of states (12 atoms, 252 k-points, 1,573-point k-mesh for the density of states, spin-polarised): 54 s on 16 vCPUs (AMD EPYC)."]}}